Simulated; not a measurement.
{"formula": "Mg3Te2Se", "space_group": "Cc", "property": "large polarons", "method": {"name": "r²SCAN+rVV10, by Fröhlich's model and Feynman's solution of it, from the band masses, the Born charges and the vibrations at Γ, with the response to a field in r²SCAN", "program": "dft", "known_error": "In our tests on six simple semiconductors and halides, the electrons' coupling lay within 20% of the value that follows from measurements in five (listed by Devreese, arXiv:cond-mat/0004497) and was half of it in CuCl (whose measured phonon we took from memory), and holes, edges of d or f bands and compounds of Pb, Bi or Po weren't tested."}, "notes": ["Spin–orbit coupling is left out. Where the edge is made of the p, d or f levels of Te or Se, it can change a mass severalfold, and the other values change with the mass.", "Masses are in electron masses, at the polar phonons' energy from each band edge, and α is the Fröhlich coupling. The model leaves out short-range forces, which can trap a carrier whatever its α.", "Here k is in the reciprocal vectors of the cell that is given.", "The remaining notes are on the crystal's structure and ground state.", "The gap in r²SCAN+rVV10 is typically 20 to 30% too narrow, by our tests.", "With spin–orbit coupling a gap in r²SCAN+rVV10 is usually too narrow, so it needn't be nearer the real one than the gap without."], "caution": "Some of these results are doubtful; see the notes after them.", "values": {"electron_frohlich_coupling": 0.58, "electron_polaron_binding_meV": 22, "electron_polaron_mass_m_e": 0.22, "hole_frohlich_coupling": null, "hole_polaron_binding_meV": null, "hole_polaron_mass_m_e": null, "mean_longitudinal_polar_phonon_meV": 38}, "structure": {"cell": {"a": 7.672, "b": 13.301, "c": 7.658, "beta": 109.33}, "sites": [["Mg", "4a", 0, 0.0735, 0], ["Mg", "4a", 0.0055, 0.239, 0.5225], ["Mg", "4a", 0.0302, 0.416, 0.023], ["Te", "4a", 0.3851, 0.0843, 0.1393], ["Te", "4a", 0.3874, 0.254, 0.6392], ["Se", "4a", 0.3868, 0.4202, 0.1406]], "relaxed_in": "r²SCAN+rVV10", "starting_structure": "a calculated one from the Alexandria database"}, "ground_state": {"method": "r²SCAN+rVV10", "program": "dft", "energy_above_hull_meV_per_atom": 18, "magnetic_order": "none"}, "notes_on_the_results": {"notes": ["ε∞ is 4.79 and ε₀ is 7.12, and 1/ε∞ − 1/ε₀, as a mean over directions, is 0.0686. The longitudinal polar modes that screen most lie at about 38 meV.", "Electrons, at Γ: the conductivity mass is 0.20, and α uses ⟨√m⟩² = 0.20. Summed over the polar modes, α is 0.58, and with a mean phonon of 38 meV the length √(ħ/2mω) is 22.4 Å. The polaron is bound by 22.2 meV, and its mass is 0.22.", "Holes, at Γ: the conductivity mass is 0.77, and α uses ⟨√m⟩² = 1.3. Summed over the polar modes, α is 1.47, and with a mean phonon of 38 meV the length √(ħ/2mω) is 8.9 Å. The polaron is bound by 56.9 meV, and its mass is 1.2. With the band's anisotropy, the coupling is taken to add to the polaron's mass as α = 2.41 would in a round band. By direction and band, the masses run from about 0.24 to 5.1 or more, so one mass stands for them only roughly. None of these numbers for the holes counts as a value, since in r²SCAN+rVV10 another valley at a point near k = (0, 0.68, 0), or a flat stretch of the band, lies within 0.05 eV of their edge, and the model leaves that out."]}, "run_times": {"this_property": ["r²SCAN+rVV10 finite-difference Γ-point phonons with their ground state (12 atoms, 36 k-points): 3.1 min on 16 vCPUs (Intel Xeon).", "r²SCAN DFPT permittivity and Born charges with their ground state (12 atoms, 36 k-points, 36-point k-mesh for the density and further k-points of its own for the field's response): 5.5 min on 4 vCPUs (Intel Xeon Platinum 8488C).", "r²SCAN+rVV10 single point with band energies (12 atoms, 3×3×3 k-mesh, bands at 105 k-points): 22 s on 16 vCPUs (AMD EPYC).", "r²SCAN+rVV10 single point with band energies, 3 runs (12 atoms, 3×3×3 k-mesh): from 10 s (bands at 5 k-points) to 15 s (bands at 8 k-points) on 4 vCPUs (AMD EPYC), summing to 39 s.", "Together these used 79 vCPU-minutes."]}}